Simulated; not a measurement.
{"formula": "TaNbAu2", "space_group": "Pmma", "property": "orbital make-up of the electronic states", "method": {"name": "r²SCAN, with Löwdin's projections of the states", "program": "our DFT code", "known_error": "In our tests on 61 crystals, our DFT code and VASP agreed within 0.05 eV on a centre and 1 point on a share nine times in ten, but another choice of orbitals often changes a share by 10 to 60% of itself, and typically moves a centre by 0.1 eV, or by 0.3 for an early metal's d and 0.7 for a metal's p."}, "notes": ["Our DFT code projects the states on free atoms' orbitals, made orthogonal by Löwdin's method, and our own script averages over energy, so counts and shares are approximate.", "A shell's centre is the mean energy of the middle 80% of its filled states, over all its element's atoms, and its marks are the means around their 10% and 90% points. Its count includes its share of the bonds, so a formally empty shell has one too.", "Energies are from the Fermi level, and states are counted down to −12 eV, or −17 for Ta 5d and Nb 4d. A shell may have gaps between its marks, so its centre is a mean and needn't be a level. Weight in a distant band can pull a mark far out, and the centre too.", "Densities of states are of both spins, and are converged to about 5%, except beside narrow peaks and in dips. Those at the Fermi level are averaged over about 0.1 eV, so beside a steep edge they take in its tail.", "The rest of the states lies in shells that aren't named, such as most elements' outer s, or in no orbital, as between the atoms. Most metals' empty p shells aren't projected on, so their neighbours' counts and shares take in part of that weight.", "These states are calculated without spin–orbit coupling, which would split Au 5d and Ta 5d."], "values": {"filled_shells": {"Ta 5d": {"electrons_per_atom": 4.0, "centre_eV": -2.16, "lower_mark_eV": -5.3, "upper_mark_eV": -0.4}, "Nb 4d": {"electrons_per_atom": 4.3, "centre_eV": -2.13, "lower_mark_eV": -5.2, "upper_mark_eV": -0.4}, "Au 5d": {"electrons_per_atom": 9.6, "centre_eV": -5.01, "lower_mark_eV": -6.7, "upper_mark_eV": -2.9}}, "states_at_the_fermi_level_per_eV_per_atom": 0.65, "mean_states_per_eV_per_atom_in_ranges_from_the_fermi_level": {"−1.5 to 0 eV": 0.71, "−0.3 to 0 eV": 0.75, "0 to 0.3 eV": 0.6, "0 to 1.5 eV": 0.53}, "shares_at_the_fermi_level_percent": {"Nb 4d": 33, "Ta 5d": 31, "Au 5d": 9, "the rest": 27}, "states_at_the_fermi_level_per_eV_per_atom_of_its_element": {"Ta 5d": 0.82, "Nb 4d": 0.85, "Au 5d": 0.12}}, "structure": {"cell": {"a": 3.792, "b": 4.278, "c": 8.705}, "sites": [["Ta", "2e", 0.25, 0, 0.1282], ["Nb", "2f", 0.25, 0.5, 0.8708], ["Au", "2e", 0.25, 0, 0.6305], ["Au", "2f", 0.25, 0.5, 0.3714]], "relaxed_in": "r²SCAN", "starting_structure": "a calculated one from the Alexandria database"}, "ground_state": {"method": "r²SCAN", "program": "our DFT code", "energy_above_hull_meV_per_atom": 50, "magnetic_order": "none"}, "notes_on_the_results": {"notes": ["Within 1.5 eV of the Fermi level the density of states, per eV and atom and averaged over about 0.1 eV, is highest (1.01) at −1.45 eV. Within 1.5 eV of the Fermi level it is lowest (0.40) at +0.60 eV."]}, "run_times": {"this_property": ["Our DFT code, r²SCAN single point with density of states (8 atoms, 288 k-points, 2,040-point k-mesh for the density of states): 12 s on 16 vCPUs (AMD EPYC)."]}}